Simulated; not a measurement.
{"formula": "Cu2CdSiS4", "space_group": "Pmn2_1", "property": "point defect", "of": {"defect": "Li on Cd's site"}, "method": {"name": "r²SCAN supercell at one k-point, searched from several starting structures in PBEsol, corrected for its size, and set against HSE06's band edges", "program": "VASP 6.6.1, with our DFT code for the band edges and the permittivity, and pydefect 0.10.1 for the correction", "known_error": "Twenty-four acceptors' levels were 0.26 eV from measured ones on average, and mostly too deep; formation energies were 0.5 eV off for Schottky and Frenkel pairs, nearly all in halides, and a like calculation of neutral oxygen vacancies was 0.8 eV off."}, "notes": ["Charges from +1 to −1 were calculated, in a supercell of 64 atoms whose images lie 11.8 Å apart. There, at one mean-value k-point, away from Γ, VASP relaxed six defect structures with PBEsol, and then, with r²SCAN, the best at each charge that the defect held. A relaxation stops, often at its first step in the second functional, once it is predicted to gain under 4 meV more in the first or 8 meV in the second, and that gain is counted. One that runs out of steps may have up to 50 meV left. The size correction (after Kumagai and Oba) uses a static permittivity of 8.5 to 9.7 by axis.", "Only the nearest neighbours are listed, so longer bonds may be left out.", "The remaining notes are on the crystal's structure and ground state.", "r²SCAN puts Cu's and Ag's filled d levels too high, so such a compound's gap is typically 0.6 to 1.1 eV too narrow, and can close."], "values": {"host_band_gap_eV": 2.33, "stable_charges": [0, -1], "transition_levels": [{"charges": "0/-1", "above_valence_band_eV": 0.13, "below_conduction_band_eV": 2.2, "kind": "shallow acceptor"}], "formation_energy_with_fermi_level_at_valence_band_top_eV": {"0": 0.82, "-1": 0.95}, "formation_energy_with_fermi_level_in_mid_gap_eV": -0.22, "growth_for_these_energies": {"favours_the_defect": "most", "chemical_potentials_from_elements_at_0_K_eV": {"Li": -2.0, "Cd": -0.84}, "in_equilibrium_with": ["solid Cu₃SiS₄ from Alexandria", "solid Li₂CdSiS₄ from Alexandria"]}}, "structure": {"cell": {"a": 7.611, "b": 6.44, "c": 6.239}, "sites": [["Cu", "4b", 0.2484, 0.1752, 0], ["Cd", "2a", 0, 0.3468, 0.4969], ["Si", "2a", 0, 0.6809, 0.9934], ["S", "2a", 0, 0.359, 0.9042], ["S", "2a", 0, 0.7086, 0.3361], ["S", "4b", 0.2238, 0.8405, 0.8653]], "relaxed_in": "r²SCAN", "starting_structure": "a calculated one from the Materials Project"}, "ground_state": {"method": "r²SCAN", "program": "our DFT code", "energy_above_hull_meV_per_atom": 0, "magnetic_order": "none"}, "notes_on_the_results": {"notes": ["Aligned by the mean electrostatic potential, HSE06's valence-band top lies 0.75 eV below r²SCAN's, and its conduction-band bottom 0.14 eV above r²SCAN's, whose gap is 1.44 eV with the supercell's settings. Unless it is said below, a deep level stays put while those edges move, so its depth changes by that edge's shift.", "The level (0/−1) is shallow: no deeper state of its hole was found by a search that began in PBEsol, and a hydrogen-like model with a calculated band mass of 0.82 free-electron masses binds it by roughly 0.13 eV.", "At a charge of −1, it has 4 S at 2.45 to 2.49 Å, where Cd had 4 S at 2.55 Å.", "With the Fermi level less than 1.38 eV below the conduction-band bottom its energy is below zero, so it would form until it had pushed the Fermi level back."]}, "run_times": {"this_property": ["Our DFT code, r²SCAN single point (16 atoms, 36 k-points): 34 s on 4 vCPUs (Intel Xeon).", "Our DFT code, HSE06 single point with band energies (16 atoms, 54 k-points, bands at 1 k-point): 2.4 min on 16 vCPUs (Intel Xeon).", "Our DFT code, r²SCAN single point with band energies (16 atoms, 64 k-points, bands at 4 k-points): 17 s on 4 vCPUs (AMD EPYC).", "Our DFT code, r²SCAN DFPT Γ-point phonons, permittivity and Born charges with their ground state (16 atoms, 72 k-points, 72-point k-mesh for the density and further k-points of its own for the field's response): 86 s on 16 vCPUs (AMD EPYC).", "pydefect, finite-size charge corrections, 5 runs: 3 s each on 4 vCPUs (AMD EPYC), summing to 15 s.", "Its runs, timed or not, include those on the perfect crystal, and any on an element, but not those behind its hull of competing phases."]}}